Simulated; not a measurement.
{"formula": "BaSi4O9", "space_group": "P-6c2", "property": "second-order optical susceptibility", "method": {"name": "r²SCAN perturbation theory to third order, for the electrons at low frequency with the ions held", "program": "The DFT code, with our own scripts for the figures over directions", "known_error": "In our tests on 17 crystals with gaps over 1.5 eV in r²SCAN, a main entry was typically 15% from the one measured with infrared light and at worst 3 times it, in NaNO₂, and small entries were far rougher."}, "notes": ["The response has local fields but no excitons, and keeps r²SCAN's own gap, which is about 5.1 eV on its k-mesh, though a mesh can miss the band edges.", "d is half of χ⁽²⁾, in Voigt's notation with x along a and z along c. Symmetry, and Kleinman's at low frequency, gives the entries that aren't listed, and all change sign in the inverted crystal.", "A powder's d is Kurtz and Perry's root mean square over orientations, which ignores phase matching. The largest d is a size, without its sign.", "A direction in square brackets is a lattice vector's.", "The remaining notes are on the crystal's structure and ground state.", "The gap in r²SCAN is typically 20 to 30% too narrow, by our tests."], "values": {"powder_d_pm_per_V": 0.23, "largest_d_with_pump_and_harmonic_polarised_alike_pm_per_V": 0.34, "light_polarised_for_that_d": "along [1 −1 0]", "d_pm_per_V": {"d22": 0.34}, "refractive_indices_for_light_polarised": {"across c": 1.668, "along c": 1.643}, "miller_ratio_pm_per_V": 0.043}, "structure": {"cell": {"a": 6.511, "c": 9.376}, "sites": [["Ba", "2a", 0, 0, 0], ["Si", "2c", "1/3", "2/3", 0], ["Si", "6k", 0.4544, 0.0328, 0.25], ["O", "6k", 0.4024, 0.2567, 0.25], ["O", "12l", 0.1103, 0.4395, 0.107]], "relaxed_in": "r²SCAN", "starting_structure": "a calculated one from the Materials Project"}, "ground_state": {"method": "r²SCAN", "program": "dft", "energy_above_hull_meV_per_atom": 9, "magnetic_order": "none"}, "notes_on_the_results": {"notes": ["Miller's ratio is the powder's d over the cube of the mean linear susceptibility. The run bounds its own numerical error at 0.01 pm/V in an entry of d."]}, "run_times": {"this_property": ["r²SCAN DFPT Raman tensors and χ⁽²⁾ with their ground state (28 atoms, 18 k-points, 32-point k-mesh for the field's response in a reduced basis): 5.1 min on 16 vCPUs (AMD EPYC)."]}}